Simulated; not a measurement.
{"formula": "ZnV2O6", "space_group": "C2/m", "property": "point defect", "of": {"defect": "Zn on V's site"}, "method": {"name": "HSE06 supercell at one k-point, with the atoms held where r²SCAN left them after a search in PBEsol, and corrected for its size", "program": "VASP 6.6.1, with our DFT code for the band gap and the permittivities, and pydefect 0.10.1 for the correction", "known_error": "This sort of defect wasn't checked systematically, but donors' levels deeper than 0.1 eV were 0.3 eV from measured ones on average, and anion vacancies' 0.5 eV."}, "notes": ["Charges from +3 to −3 were calculated, in a supercell of 72 atoms whose images lie 9.6 Å apart. There, at one mean-value k-point, away from Γ, VASP relaxed 26 defect structures with PBEsol, and then, with r²SCAN, the best at each charge that the defect held. A relaxation stops, often at its first step in the second functional, once it is predicted to gain under 4 meV more in the first or 8 meV in the second, and that gain is counted. One that runs out of steps may have up to 50 meV left. The size correction (after Kumagai and Oba) uses a static permittivity of 10 to 27 by axis.", "VASP then ran HSE06 on six of the defect's structures and on the perfect cell, with the atoms held. Those are the states that were stable in r²SCAN or might become so, and the hybrid hasn't tested any other charge. The valence-band top is the perfect cell's highest level, moved by r²SCAN's step from its k-point to the true top, and the gap of 3.8 eV is HSE06's by our DFT code.", "In such a compound of V, HSE06's gap may be too wide as well as too narrow, and the levels' depths err with it.", "The remaining notes are on the crystal's structure and ground state.", "A measured crystal that otherwise matches it is reported with a distortion to a lower symmetry, which the calculated one lacks.", "In our tests on thirteen oxides of pentavalent V, the gap in r²SCAN was from 13% narrower than the measured one to 30% wider, and more often wider."], "caution": "Some of these results are doubtful; see the notes after them.", "structure": {"cell": {"a": 9.265, "b": 3.477, "c": 6.633, "beta": 110.34}, "sites": [["Zn", "2a", 0, 0, 0], ["V", "4i", 0.1958, 0, 0.6607], ["O", "4i", 0.0379, 0, 0.7276], ["O", "4i", 0.3059, 0, 0.4325], ["O", "4i", 0.3458, 0, 0.8888]], "relaxed_in": "r²SCAN", "starting_structure": "a measured one from the Crystallography Open Database"}, "values": {"host_band_gap_eV": 3.82, "stable_charges": null, "transition_levels": [{"charges": "+1/0", "above_valence_band_eV": 0.3, "below_conduction_band_eV": 3.52}, {"charges": "0/-1", "above_valence_band_eV": null, "below_conduction_band_eV": null}, {"charges": "-1/-3", "above_valence_band_eV": null, "below_conduction_band_eV": null}]}, "ground_state": {"method": "r²SCAN", "program": "our DFT code", "energy_above_hull_meV_per_atom": 4, "magnetic_order": "none"}, "notes_on_the_results": {"notes": ["The study in r²SCAN has these doubts. The closed shell at a charge of −1 came out unstable beside a stable open one, from whose structure it wasn't started. So a lower form or spin of it may have been missed, and its energy and levels aren't settled. That charge may be the lowest in mid-gap, so the energy there isn't settled. The hybrid ran only on its structures, so a level beside a charge of −1 isn't settled here either.", "As the Fermi level rises through the gap, the defect's charge seems to go from +1 to 0, then −1, then −3. (+1/0) lies 0.30 eV above the valence-band top and 3.52 eV below the conduction-band bottom. (0/−1) isn't settled, and came out 2.28 eV above the valence-band top and 1.54 eV below the conduction-band bottom. (−1/−3) isn't settled, and came out 2.30 eV above the valence-band top and 1.51 eV below the conduction-band bottom. It takes more than one electron at once, but there the charge −2 lies 0.03 eV higher, so near that a negative U isn't shown.", "Counting from the valence-band top, the study from r²SCAN's energies, in the same gap, has (+1/0) at 0.51 eV; (0/−2) at 2.07 eV; (−2/−3) at 2.15 eV. Not all of that study's levels are settled.", "At a charge of −3, it has 4 O at 1.86 to 1.99 Å, where V had 4 O at 1.66 to 1.84 Å. At a charge of −1, it has 5 O at 1.90 to 2.17 Å, where V had 5 O at 1.66 to 2.10 Å (of which 1 O is now 2.59 Å away), and lies 0.8 Å off the site, and one O atom has moved 1.0 Å off its site. At a charge of 0, with one unpaired electron and 94% of the atoms' spin on two O, it has 5 O at 1.91 to 2.13 Å, where V had 5 O at 1.66 to 2.10 Å (of which 1 O is now 2.67 Å away), and lies 0.8 Å off the site, and 2 O atoms have moved 0.8 to 1.0 Å off their sites. At a charge of +1, it has 5 O at 1.89 to 2.07 Å, where V had 5 O at 1.66 to 2.10 Å (of which 1 O is now 2.71 Å away), and lies 0.8 Å off the site, and one O atom has moved 1.4 Å off its site.", "At a charge of +1, HSE06 leaves a force of 2.4 eV/Å, net of any in the perfect cell, on an atom, so that state might gain up to some tenths of an eV by relaxing.", "This Zn has no valence electron left to give once the defect's charge is −3, so at −1 and +1 the further holes are on the host's atoms, some of which may have formed a new bond. Only the nearest neighbours are listed, so longer bonds may be left out.", "The remaining notes are on the crystal's structure and ground state.", "The crystal's relaxation began in space group C2 with 9 atoms in the primitive cell, and ended within 0.03 Å of the higher symmetry of space group C2/m."]}, "run_times": {"this_property": ["Our DFT code, r²SCAN single point (9 atoms, 108 k-points): 6 s on 4 vCPUs (AMD EPYC).", "Our DFT code, HSE06 single point with band energies (9 atoms, 108 k-points, bands at 5 k-points): 45 s on 16 vCPUs (AMD EPYC).", "Our DFT code, r²SCAN single point with band energies (9 atoms, 240 k-points, bands at 4 k-points): 20 s on 4 vCPUs (Intel Xeon).", "Our DFT code, r²SCAN DFPT Γ-point phonons, permittivity and Born charges with their ground state (9 atoms, 144 k-points, further k-points of its own for the field's response): 17 s on 16 vCPUs (AMD EPYC).", "pydefect, finite-size charge corrections, 34 runs: 2 to 4 s each on 4 vCPUs, summing to 88 s.", "Its runs, timed or not, include those on the perfect crystal, and the semilocal search for the defect's structures."]}}